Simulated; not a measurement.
{"formula": "Nb2CAs", "space_group": "P6_3/mmc", "property": "the optical frequencies, with the atoms that move in each", "method": {"name": "lattice dynamics at Γ, starting from the crystal as relaxed in LAK", "program": "VASP 6.6.1", "run_in": "LAK", "as_run": ["VASP calculated the vibrations at Γ from displacements in LAK, for the relaxed crystal."], "in_general": "The harmonic frequencies at the zone centre of the primitive cell are calculated in the ground state's own method and magnetic order, for a metal or an insulator. They leave out the longitudinal shift, anharmonicity and the rest of the zone, so they can't show that a crystal is stable. Against 15 or more crystals' measurements, r²SCAN's and HSE06's highest frequency was typically 2 or 3% off, more if soft. Our DFT code gives the force constants, or VASP the forces on displaced atoms, from which our own scripts take them. The scripts impose the crystal's symmetry and the acoustic sum rule, and find the modes."}, "notes": ["VASP calculated the vibrations at Γ from displacements in LAK, for the relaxed crystal."], "values": {"lowest_optical_vibration_at_Γ_in_cm⁻¹": 111, "highest_vibration_at_Γ_without_the_longitudinal_shift_in_cm⁻¹": 582}, "structure": {"cell": {"a": 3.366, "c": 12.003}, "sites": [["Nb", "4f", "1/3", "2/3", 0.5941], ["C", "2a", 0, 0, 0], ["As", "2c", "1/3", "2/3", 0.25]], "relaxed_in": "LAK", "starting_structure": "a calculated one from the Materials Project"}, "notes_on_the_results": {"notes": ["Optical vibrations at Γ in cm⁻¹, each with the element that has the largest share of its kinetic energy: 111 (×2, 94% Nb), 130 (×2, 65% As), 153 (97% Nb), 189 (×2, 100% Nb), 191 (61% As), 202 (×2, 72% As), 232 (×2, 65% Nb), 246 (71% As), 271 (61% Nb), 276 (100% Nb), 516 (96% C), 519 (97% C), 573 (×2, 94% C), 582 (×2, 94% C).", "Each element's frequency in cm⁻¹, if one of its atoms moved in every primitive cell, all in step, with the other atoms held, as a root mean square over sites and directions: Nb 196, C 544 and As 191. That leaves out the forces between an atom and its own copies, the nearest 3.4 Å away, so an atom that moved alone could be far faster. The root mean square of all the frequencies at Γ, with the three acoustic ones as zero, is 320 cm⁻¹."]}, "run_times": {"this_calculation": ["VASP, LAK forces in one displaced cell for Γ phonons, 8 runs (8 atoms, 900 k-points): 4.2 to 9.4 min each on 16 vCPUs, summing to 56 min."]}}